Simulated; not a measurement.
{"series": "Ions by the loss of py from MCl5(py), in the gas", "what_changes": "the central atom, M", "about": "These values are gathered from the members' own records, and the series may have further members that aren't given here. A pair of members is compared in the methods that have both. The methods disagree on it if two put it in opposite orders, each by more than any stated margin, and it's otherwise too close to tell if one is within that margin. Signs are counted likewise. A percentage is null where the mean size is within the margin. Agreement between methods doesn't show that they're right.", "quantities": [{"quantity": "the threshold at 0 K of dissociative ionisation, in eV", "methods_and_checks": ["A threshold is the least energy that an electron has to bring for the parts at rest, with no barrier or resonance calculated, and a negative one means that the step gives out energy. Single points in PySCF, in a triple-zeta basis with diffuse functions (quadruple zeta for CCSD(T)), on ωB97X-D3(BJ) structures, with a shared spin–orbit shift and, unless the value is vertical, zero-point energy. A member may never have been made. Each ion has the lowest form that any start reached. Other isomers weren't searched for, and may lie lower. The check that follows covers only the members that are marked as within it. On 16 measured thresholds of dissociative ionisation (of halomethanes, three hydrides and three carbonyls), ωB97M-V is off by a mean of 0.25 eV (2.1%), which passes the limit of 3% that was set beforehand, as do its trends."], "members": [{"member": "e⁻ + NbCl5(py) → NbCl5⁺ + pyridine + 2 e⁻", "ωB97M-V": 11.35, "PBE0-D3(BJ)": 11.15, "r²SCAN-D4": 11.11, "B2GP-PLYP-D3(BJ)": 11.41}, {"member": "e⁻ + TaCl5(py) → TaCl5⁺ + pyridine + 2 e⁻", "ωB97M-V": 11.59, "PBE0-D3(BJ)": 11.38, "r²SCAN-D4": 11.31, "B2GP-PLYP-D3(BJ)": 11.66}, {"member": "e⁻ + MoCl5(py) → MoCl5⁺ + pyridine + 2 e⁻", "ωB97M-V": 10.57, "PBE0-D3(BJ)": 10.29, "r²SCAN-D4": 9.99, "B2GP-PLYP-D3(BJ)": 10.12}, {"member": "e⁻ + WCl5(py) → WCl5⁺ + pyridine + 2 e⁻", "ωB97M-V": 10.13, "PBE0-D3(BJ)": 9.85, "r²SCAN-D4": 9.61, "B2GP-PLYP-D3(BJ)": 9.85}], "agreement": {"margin": 0.05, "all methods": {"on_each_member's_sign": {"agree": 4, "disagree": 0}, "on_each_pair's_order": {"agree": 6, "disagree": 0}}, "PBE0-D3(BJ) against ωB97M-V": {"on_each_member's_sign": {"agree": 4, "disagree": 0}, "on_each_pair's_order": {"agree": 6, "disagree": 0}, "mean_difference": -0.243, "mean_absolute_difference_as_percent_of_the_mean_size": 2.2, "mean_absolute_difference_in_changes_between_members_as_percent_of_their_mean_size": 6.0}, "r²SCAN-D4 against ωB97M-V": {"on_each_member's_sign": {"agree": 4, "disagree": 0}, "on_each_pair's_order": {"agree": 6, "disagree": 0}, "mean_difference": -0.405, "mean_absolute_difference_as_percent_of_the_mean_size": 3.7, "mean_absolute_difference_in_changes_between_members_as_percent_of_their_mean_size": 24.4}, "B2GP-PLYP-D3(BJ) against ωB97M-V": {"on_each_member's_sign": {"agree": 4, "disagree": 0}, "on_each_pair's_order": {"agree": 6, "disagree": 0}, "mean_difference": -0.15, "mean_absolute_difference_as_percent_of_the_mean_size": 2.0, "mean_absolute_difference_in_changes_between_members_as_percent_of_their_mean_size": 36.8}}}, {"quantity": "the threshold at 0 K of dissociative attachment, with the electron on what remains, in eV", "methods_and_checks": ["A threshold is the least energy that an electron has to bring for the parts at rest, with no barrier or resonance calculated, and a negative one means that the step gives out energy. Single points in PySCF, in a triple-zeta basis with diffuse functions (quadruple zeta for CCSD(T)), on ωB97X-D3(BJ) structures, with a shared spin–orbit shift and, unless the value is vertical, zero-point energy. A member may never have been made. Each ion has the lowest form that any start reached. Other isomers weren't searched for, and may lie lower. Thresholds of attachment aren't checked against measurements."], "members": [{"member": "e⁻ + NbCl5(py) → NbCl5⁻ + pyridine", "ωB97M-V": -2.27, "PBE0-D3(BJ)": -2.04, "r²SCAN-D4": -1.86, "B2GP-PLYP-D3(BJ)": -1.81}, {"member": "e⁻ + TaCl5(py) → TaCl5⁻ + pyridine", "ωB97M-V": -1.43, "PBE0-D3(BJ)": -1.24, "r²SCAN-D4": -1.11, "B2GP-PLYP-D3(BJ)": -1.05}, {"member": "e⁻ + MoCl5(py) → MoCl5⁻ + pyridine", "note": "ωB97M-V lies 0.31 eV outside the other functionals' range for this value, so the main value is unsure. In smaller compounds of transition metals where it did so, CCSD(T) usually lay towards the others.", "ωB97M-V": -3.29, "PBE0-D3(BJ)": -2.98, "r²SCAN-D4": -2.78, "B2GP-PLYP-D3(BJ)": -2.74}, {"member": "e⁻ + WCl5(py) → WCl5⁻ + pyridine", "ωB97M-V": -2.27, "PBE0-D3(BJ)": -1.99, "r²SCAN-D4": -1.84, "B2GP-PLYP-D3(BJ)": -1.82}], "agreement": {"margin": 0.05, "all methods": {"on_each_member's_sign": {"agree": 4, "disagree": 0}, "on_each_pair's_order": {"agree": 5, "disagree": 0, "too_close_to_tell": 1}}, "PBE0-D3(BJ) against ωB97M-V": {"on_each_member's_sign": {"agree": 4, "disagree": 0}, "on_each_pair's_order": {"agree": 5, "disagree": 0, "too_close_to_tell": 1}, "mean_difference": 0.253, "mean_absolute_difference_as_percent_of_the_mean_size": 10.9, "mean_absolute_difference_in_changes_between_members_as_percent_of_their_mean_size": 7.3}, "r²SCAN-D4 against ωB97M-V": {"on_each_member's_sign": {"agree": 4, "disagree": 0}, "on_each_pair's_order": {"agree": 5, "disagree": 0, "too_close_to_tell": 1}, "mean_difference": 0.417, "mean_absolute_difference_as_percent_of_the_mean_size": 18.0, "mean_absolute_difference_in_changes_between_members_as_percent_of_their_mean_size": 10.6}, "B2GP-PLYP-D3(BJ) against ωB97M-V": {"on_each_member's_sign": {"agree": 4, "disagree": 0}, "on_each_pair's_order": {"agree": 5, "disagree": 0, "too_close_to_tell": 1}, "mean_difference": 0.46, "mean_absolute_difference_as_percent_of_the_mean_size": 19.9, "mean_absolute_difference_in_changes_between_members_as_percent_of_their_mean_size": 9.3}}}]}